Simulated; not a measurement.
{"formula": "Ca3PdZn", "space_group": "P2_1/m", "property": "Bader charges", "method": {"name": "r²SCAN, with Bader's analysis of the density", "program": "our DFT code", "known_error": "In our tests on over 100 crystals, our DFT code's and VASP's mean charges of an element differed by 0.01 e in the median, and by about 0.3 e at most, in perchlorates, where our DFT code's match a calculation with all the electrons."}, "notes": ["Sites are numbered by element in the order of the structure's list, and are given only where an element's atoms differ by 0.05 e or more.", "A Bader charge is not an oxidation state: in a salt it's usually smaller, and in an alloy it also counts how the atoms share the space.", "Our own script averages the atoms' charges, and gives any maximum of the density on a bond between two like atoms of a non-metal or metalloid to those atoms.", "Electrons between the atoms, as in an electride, count as an atom's unless the density has a maximum there."], "structure": {"cell": {"a": 8.139, "b": 4.167, "c": 8.609, "beta": 110.47}, "sites": [["Ca", "2e", 0.1035, 0.25, 0.2263], ["Ca", "2e", 0.3152, 0.25, 0.9328], ["Ca", "2e", 0.6256, 0.25, 0.4021], ["Pd", "2e", 0.6314, 0.25, 0.8028], ["Zn", "2e", 0.0509, 0.25, 0.5763]], "relaxed_in": "r²SCAN", "starting_structure": "a calculated one from the Alexandria database"}, "values": {"mean_charges_e": {"Ca": 1.26, "Pd": -2.52, "Zn": -1.25}, "charges_of_unlike_sites_e": {"Ca1": 1.28, "Ca2": 1.2, "Ca3": 1.3}, "mean_basin_volumes_Å3": {"Ca": 17.4, "Pd": 50.5, "Zn": 34.0}}, "ground_state": {"method": "r²SCAN", "program": "our DFT code", "energy_above_hull_meV_per_atom": 36, "magnetic_order": "none"}, "run_times": {"this_property": ["Our DFT code, r²SCAN single point with Bader charges (10 atoms, 324 k-points): 19 s on 16 vCPUs (AMD EPYC)."]}}